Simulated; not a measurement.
{"molecule": "ZrFCl2", "what": "The cross section and rate for the ionisation of dichlorofluorozirconium by electrons, with its polarisability, in the gas", "formula": "Cl2FZr", "about": "Each species is calculated as one molecule in vacuum, in its lowest form found. Molecules are chosen to fill series, and some have never been made.", "series": ["The ions of MFCl2, in the gas", "The ions of ZrCl2X, in the gas", "The ions of ZrFX2, in the gas", "The ions of ZrFₙCl2, in the gas", "The ions of ZrF₃₋ₙClₙ, in the gas", "The ions of ZrFClₙ, in the gas"], "method": {"structure": "The lowest form found of the neutral, a doublet, from starts that the learned potential OrbMol-v2 proposed. It was relaxed in ωB97X-D3(BJ), in PySCF.", "cross_section": "The binary-encounter-Bethe (BEB) model of Kim and Rudd (Phys. Rev. A 50, 3954), a formula with no fitted constant, on the binding and kinetic energies of Hartree–Fock orbitals from PySCF 2.15.1. Those are in def2-TZVP. The level with the largest share (99%) of the orbital that ωB97X-D3(BJ)'s ion lacks is moved to ωB97M-V's vertical ionisation energy, as is any that lies above that, and the others keep Hartree–Fock's energies, which are often too deep. The rates depend strongly on those levels, so they're rougher than the peak. It's the total over all the ions that a collision gives, but leaves out excitation followed by autoionisation. Orbitals of like energies are listed together. Atoms beyond Ne have that basis uncontracted, and SBKJC core potentials, after Huo and Kim (Chem. Phys. Lett. 319, 576). Ionisation from those cores is left out.", "on_G₀W₀'s_levels": "The same sum, on ωB97X-D3(BJ)'s orbitals in that basis, with their binding energies from PySCF's G₀W₀ (density-fitted, by analytic continuation), and with no level moved. Each estimates a band of the photoelectron spectrum, without spin–orbit coupling, though beyond about 20 eV a real band often breaks up into satellites. Levels that DFT puts deeper than 40 eV only keep DFT's energies, and are marked so. A level's make-up is Löwdin's, in the free atoms' orbitals. Each spin has levels of its own, which only roughly stand for the ion's multiplets.", "dipole_and_polarisability": "ωB97M-V without its VV10 term, in PySCF, with all electrons in x2c-TZVPPall and diffuse functions. The polarisability is the electronic part alone, from the dipole in small static fields."}, "checks_against_measurements": ["On 1 measured peak cross section of a transition metal's compound, BEB on Hartree–Fock's levels is off by 0.30 Å² (2.0%), but that is too few to judge. BEB on G₀W₀'s levels is off by 9.7%.", "The rates, and the cross sections away from the peak, aren't checked.", "On 23 measured first photoelectron bands of transition metals' compounds (mostly closed shells), G₀W₀ is off by a mean of 0.25 eV (2.6%) and at most 0.7 eV, which passes the limit of 5% that was set beforehand. Their deeper levels aren't checked.", "On 16 measured polarisabilities (of hydrides, halides, three metallocenes and OsO4), ωB97M-V is off by a mean of 0.31 Å³ (3.6%), which passes the limit of 6% that was set beforehand, as do its trends. It had no case like this one, so this counts as unchecked."], "vertical_ionisation_energy_eV": {"ωB97M-V": 8.13, "PBE0-D3(BJ)": 8.13, "r²SCAN-D4": 8.06, "B2GP-PLYP-D3(BJ)": 8.1, "CCSD(T)": 8.13}, "Hartree–Fock_orbitals_[binding_eV,kinetic_eV,electrons]": [[9.5, 31.9, 1, "moved to the ionisation energy"], [13.0, 22.7, 4], [13.2, 22.6, 4], [13.8, 27.9, 2], [14.5, 25.1, 2], [17.6, 78.7, 4], [18.1, 82.4, 2], [29.2, 16.1, 4], [40.2, 85.0, 2], [41.8, 42.1, 1], [42.7, 39.8, 1], [43.7, 40.4, 2], [45.1, 62.9, 2], [70.4, 27.7, 2], [715.1, 1013.4, 2]], "BEB_cross_section_Å²": {"10 eV": 0.207, "12 eV": 0.417, "15 eV": 1.41, "20 eV": 3.94, "30 eV": 7.33, "50 eV": 10.1, "70 eV": 10.8, "100 eV": 10.6, "200 eV": 8.53, "500 eV": 5.08, "1000 eV": 3.1}, "its_peak": {"eV": 77, "Å²": 10.8}, "BEB_rate_coefficient_for_Maxwellian_electrons_m³_per_s": {"kT = 2 eV": {"value": 3e-16, "with_the_methods'_highest_and_lowest_ionisation_energies": [3e-16, 3.1e-16]}, "kT = 3 eV": {"value": 2.2e-15, "with_the_methods'_highest_and_lowest_ionisation_energies": [2.2e-15, 2.2e-15]}, "kT = 5 eV": {"value": 1.4e-14, "with_the_methods'_highest_and_lowest_ionisation_energies": [1.4e-14, 1.4e-14]}, "kT = 10 eV": {"value": 7.4e-14, "with_the_methods'_highest_and_lowest_ionisation_energies": [7.4e-14, 7.4e-14]}}, "on_G₀W₀'s_levels": {"G₀W₀_levels_[binding_eV,kinetic_eV,electrons,make-up]": [[8.2, 31.0, 1, "70% Zr 4d, 25% Zr 5s"], [12.3, 23.2, 4, "97% Cl 3p"], [12.5, 23.6, 4, "89% Cl 3p"], [13.0, 30.9, 2, "82% Cl 3p"], [13.5, 25.1, 2, "82% Cl 3p"], [15.5, 77.9, 4, "89% F 2p"], [15.9, 82.1, 2, "86% F 2p"], [24.7, 16.1, 4, "90% Cl 3s"], [35.1, 101.6, 2, "77% F 2s"], [38.1, 40.8, 2, "98% Zr 4p"], [38.9, 40.5, 2, "98% Zr 4p"], [39.6, 48.0, 1, "80% Zr 4p"], [40.0, 47.3, 1, "81% Zr 4p", "DFT's"], [62.3, 27.8, 2, "98% Zr 4s", "DFT's"], [673.8, 1012.9, 2, "100% F 1s", "DFT's"]], "BEB_cross_section_Å²": {"10 eV": 0.207, "12 eV": 0.419, "15 eV": 1.9, "20 eV": 4.83, "30 eV": 8.59, "50 eV": 11.6, "70 eV": 12.2, "100 eV": 11.9, "200 eV": 9.52, "500 eV": 5.63, "1000 eV": 3.43}, "its_peak": {"eV": 74, "Å²": 12.3}, "BEB_rate_coefficient_for_Maxwellian_electrons_m³_per_s": {"kT = 2 eV": 3.5e-16, "kT = 3 eV": 2.7e-15, "kT = 5 eV": 1.7e-14, "kT = 10 eV": 8.7e-14}, "agreement": "Its first level, at 8.15 eV, is within 1% of ωB97M-V's vertical ionisation energy. Its peak is 13% above that on Hartree–Fock's levels, and its rate at kT = 3 eV is 22% above theirs."}, "in_ωB97M-V": {"dipole_moment_D": 0.26, "mean_polarisability_Å³": 10.5}, "atoms_in_ωB97X-D3(BJ)_Å": "Zr 0.000 0.000 0.000; F -0.449 -0.083 -1.841; Cl 1.699 1.448 0.699; Cl -1.154 -1.346 1.527", "run_times": ["ωB97X-D3(BJ) relaxations of a neutral species, with its vibrations, and its single points in four functionals and with spin–orbit coupling, and its ions at that structure, its Hartree–Fock orbitals and its dipole in small fields, in PySCF (4 atoms): 331 s on 4 vCPUs (Intel Xeon).", "ωB97X-D3(BJ) single points of a neutral and its cation, with the neutral's Hartree–Fock orbitals and G0W0 levels, in PySCF (4 atoms): 56 s on 4 vCPUs (AMD EPYC)."]}